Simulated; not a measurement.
{"material": "Mo₂B on Si(111)", "family": "metallic compounds on silicon and germanium", "design": {"semiconductor": "Si", "face": "(111)", "contact": "Mo2B"}, "name": "Mo₂B on Si(111)", "semiconductor": "Si", "semiconductor_face": "(111)", "contact": "Mo2B", "contact_structure": "relaxed from COD 1511240", "contact_space_group": "I4/mcm", "spin": "none, so any magnetic order is left out", "terminating_element": null, "segregated_element": null, "method": "Periodic cells of alternating semiconductor and contact, each with two interfaces and its own orientation of the contact, which takes the strain. The learned potential PET-MAD chose each cell's endings and arrangement. Our DFT code then relaxed all but the semiconductor's middle in r²SCAN (PAW, 480 eV). A barrier joins r²SCAN's Fermi level to the bulk's HSE06 band edges through the electrostatic potential in that middle, with spin–orbit coupling in the valence edge. It and the interface energy are means of the cell's two interfaces. The interface energy is against the bulk semiconductor and the strained contact, whose strain energy is the learned potential's, at the chemical potentials given, which are in the middle of any range that is left free, and against the pure element for any added atoms. That with no reservoir has each cell at the potentials that favour it least, of those that the two crystals allow. A relaxation has settled once its forces are under 0.12 eV/Å and the next step promises under 0.03 eV, or once they are under 0.35 eV/Å and two steps have gained under 0.03 eV.", "check_against_measurements": {"summary": "This method failed its comparison with measurements on such contacts. Against published barriers of 12 compound contacts on Si and Ge, half of them sputtered nitrides and most with one reading, it was 0.30 eV off (root mean square). The difference between two contacts was 0.36 eV off, which is worse than the 0.26 eV of predicting none, and had the right sign in only 7 of 18 pairs that differ by 0.2 eV or more. Three of the nitrides, including the worst miss, had an amorphous layer at the interface, which the calculation lacks, but it fails without them too. SiGe and interface energies are unchecked. So these values are this method's, and aren't known to be a real contact's.", "properties": {}}, "notes": ["every interface is clean and at 0 K; the search lets the outer 3 to 4 Å of each crystal mix, which for a reactive metal can take up most or all of the contact, as that may be only 11 Å thick", "the search is short and can miss the lowest arrangement, and the barriers have no image lowering or band bending", "the k-mesh is shifted to leave out the zone's centre, so states at a band's very edge aren't sampled; a negative barrier means that the Fermi level lies in the band, and its size is rough", "VASP supplied the band edges' small steps from the k-mesh to the true extrema, and the spin–orbit shift"], "caution": "Some of these results are doubtful; see the notes after them.", "electron_barrier_eV": 0.49, "hole_barrier_eV": 0.62, "hse06_band_gap_eV": 1.12, "interface_energy_J_per_m2": 1.1, "interface_energy_with_no_reservoir_J_per_m2": 1.21, "values_are": "means over the cells", "cells_without_a_result": 0, "barrier_standard_error_eV": 0.27, "barrier_standard_error_is": "from the difference between a cell's two interfaces", "chemical_potentials_against_the_elements_eV": {"Si": 0.0, "Mo": -0.25, "B": -0.49}, "cells": [{"contact_face": "(110)", "contact_strains_percent": [-1.8, -6.5], "area_angstrom2": 51.3, "formula": "B18Mo39Si65", "electron_barrier_eV": 0.49, "hole_barrier_eV": 0.62, "interface_energy_J_per_m2": 1.1, "rough_electron_barriers_at_the_semiconductors_upper_and_lower_faces_from_the_field_in_its_middle_eV": [0.76, 0.22], "k_mesh": [4, 4, 1], "largest_force_eV_per_angstrom": 0.11, "relaxation_settled": true, "thickest_mixed_layer_angstrom": 2.3, "contact_atoms": 57, "contact_atoms_over_3.6_angstrom_from_the_semiconductors": 29, "structure_from_the_learned_potential": {"lattice_angstrom": [[7.693, 0.0, 0.0], [-3.846, 6.662, 0.0], [-0.932, 1.251, 37.662]], "species": ["Mo", "Mo", "Mo", "B", "B", "B", "B", "B", "B", "Mo", "Mo", "Mo", "Si", "Mo", "Mo", "Mo", "Mo", "Mo", "Si", "Si", "Si", "Si", "Si", "Si", "Si", "Si", "Si", "Si", "Si", "Si", "Si", "Si", "Si", "Si", "Si", "Si", "Si", "Si", "Si", "Si", "Si", "Si", "Si", "Si", "Si", "Si", "Si", "Si", "Si", "Si", "Si", "Si", "Si", "Si", "Si", "Si", "Si", "Si", "Si", "Si", "Si", "Si", "Si", "Si", "Si", "Si", "Si", "Si", "Si", "Si", "Si", "Si", "Si", "Si", "Si", "Si", "Mo", "Si", "Si", "Si", "Si", "Mo", "Mo", "Mo", "Si", "Si", "Mo", "Mo", "Mo", "B", "B", "B", "B", "B", "B", "Mo", "Mo", "Mo", "Mo", "Mo", "Mo", "Mo", "Mo", "Mo", "Mo", "Mo", "Mo", "B", "B", "B", "B", "B", "B", "Mo", "Mo", "Mo", "Mo", "Mo", "Mo", "Mo", "Mo", "Mo"], "cartesian_positions_angstrom": [[4.553, 0.226, -15.522], [0.677, 2.421, -15.467], [4.546, 4.694, -15.459], [4.759, 2.524, -14.877], [2.454, 1.197, -14.824], [0.834, 4.668, -14.813], [2.494, 5.645, -14.779], [-1.32, 3.441, -14.778], [0.864, 0.294, -14.699], [2.679, 3.438, -14.17], [-1.188, 5.677, -14.126], [6.526, 1.247, -14.073], [3.997, 1.292, -13.308], [0.161, 3.43, -12.816], [1.251, 5.7, -12.801], [3.889, 5.853, -12.752], [5.173, 3.417, -12.736], [1.806, 1.253, -12.329], [2.703, 3.794, -11.689], [-1.348, 5.427, -11.63], [5.947, 1.145, -11.535], [3.774, 0.44, -10.688], [-1.353, 3.335, -10.5], [0.216, 0.353, -10.483], [1.014, 2.699, -10.4], [3.88, 0.078, -8.317], [1.816, 3.282, -8.238], [-1.882, 3.351, -8.224], [-3.803, 6.63, -8.2], [3.809, 4.388, -7.534], [5.81, 1.12, -7.465], [-0.007, 4.523, -7.45], [1.946, 1.088, -7.419], [1.923, 1.11, -5.104], [0.0, 4.442, -5.104], [5.77, 1.11, -5.104], [3.846, 4.442, -5.104], [3.846, 2.221, -4.318], [1.923, 5.552, -4.318], [0.0, 2.221, -4.318], [-1.923, 5.552, -4.318], [3.846, 2.221, -1.963], [1.923, 5.552, -1.963], [0.0, 2.221, -1.963], [-1.923, 5.552, -1.963], [-1.923, 3.331, -1.178], [-3.846, 6.662, -1.178], [1.923, 3.331, -1.178], [0.0, 6.662, -1.178], [-1.923, 3.331, 1.178], [-3.846, 6.662, 1.178], [1.923, 3.331, 1.178], [0.0, 6.662, 1.178], [0.0, 4.442, 1.963], [1.923, 1.11, 1.963], [3.846, 4.442, 1.963], [5.77, 1.11, 1.963], [0.0, 4.442, 4.318], [1.923, 1.11, 4.318], [3.846, 4.442, 4.318], [5.77, 1.11, 4.318], [1.923, 5.552, 5.104], [3.846, 2.221, 5.104], [-1.923, 5.552, 5.104], [0.0, 2.221, 5.104], [0.004, 2.251, 7.386], [3.827, 2.135, 7.467], [1.918, 5.606, 7.496], [-1.91, 5.548, 7.537], [1.925, 3.354, 8.166], [5.747, 3.264, 8.219], [0.008, 0.079, 8.255], [0.001, 6.624, 8.443], [1.438, 2.932, 10.403], [0.213, 0.894, 10.494], [5.848, 2.716, 10.525], [0.59, 6.563, 10.984], [3.683, 2.173, 11.371], [3.232, 5.639, 11.626], [-0.288, 4.28, 11.622], [-1.785, 6.259, 11.697], [5.056, 3.948, 12.674], [2.152, 3.656, 12.686], [6.304, 1.242, 12.692], [1.053, 1.395, 13.183], [1.039, 5.853, 13.274], [3.611, 1.33, 13.798], [-0.187, 3.57, 14.106], [3.674, 5.82, 14.114], [3.473, 3.52, 14.668], [-1.956, 4.885, 14.745], [1.888, 2.618, 14.795], [5.69, 0.426, 14.824], [-0.389, 5.802, 14.824], [-0.394, 1.341, 14.836], [5.459, 2.589, 15.333], [1.71, 4.802, 15.493], [1.702, 0.372, 15.498], [-0.862, 4.757, 16.822], [2.992, 2.559, 16.802], [6.827, 0.334, 16.841], [4.285, 4.761, 16.758], [0.415, 2.548, 16.769], [4.264, 0.324, 16.758], [1.702, 0.331, 18.15], [1.709, 4.767, 18.157], [5.553, 2.542, 18.102], [1.702, 2.55, 18.812], [5.546, 0.333, 18.825], [-2.151, 4.772, 18.808], [3.638, 3.667, 18.809], [-0.229, 1.442, 18.827], [-0.22, 5.888, 18.812], [3.638, 1.444, 19.476], [3.631, 5.875, 19.5], [-0.226, 3.654, 19.487], [4.919, 3.669, 20.802], [1.058, 1.441, 20.822], [1.061, 5.883, 20.819], [2.349, 3.654, 20.856], [6.199, 1.428, 20.88], [-1.494, 5.876, 20.867]]}, "structure_relaxed_in_r2scan": {"lattice_angstrom": [[7.693, 0.0, 0.0], [-3.846, 6.662, 0.0], [-0.905, 1.258, 37.737]], "species": ["Mo", "Mo", "Mo", "B", "B", "B", "B", "B", "B", "Mo", "Mo", "Mo", "Si", "Mo", "Mo", "Mo", "Mo", "Mo", "Si", "Si", "Si", "Si", "Si", "Si", "Si", "Si", "Si", "Si", "Si", "Si", "Si", "Si", "Si", "Si", "Si", "Si", "Si", "Si", "Si", "Si", "Si", "Si", "Si", "Si", "Si", "Si", "Si", "Si", "Si", "Si", "Si", "Si", "Si", "Si", "Si", "Si", "Si", "Si", "Si", "Si", "Si", "Si", "Si", "Si", "Si", "Si", "Si", "Si", "Si", "Si", "Si", "Si", "Si", "Si", "Si", "Si", "Mo", "Si", "Si", "Si", "Si", "Mo", "Mo", "Mo", "Si", "Si", "Mo", "Mo", "Mo", "B", "B", "B", "B", "B", "B", "Mo", "Mo", "Mo", "Mo", "Mo", "Mo", "Mo", "Mo", "Mo", "Mo", "Mo", "Mo", "B", "B", "B", "B", "B", "B", "Mo", "Mo", "Mo", "Mo", "Mo", "Mo", "Mo", "Mo", "Mo"], "cartesian_positions_angstrom": [[4.493, 0.207, -15.562], [0.651, 2.431, -15.504], [4.506, 4.69, -15.499], [4.714, 2.524, -14.905], [2.408, 1.216, -14.796], [0.79, 4.672, -14.852], [2.451, 5.634, -14.815], [-1.352, 3.454, -14.803], [0.827, 0.296, -14.74], [2.648, 3.456, -14.147], [-1.263, 5.704, -14.136], [6.5, 1.23, -14.148], [4.035, 1.238, -13.341], [0.128, 3.412, -12.857], [1.175, 5.675, -12.807], [3.868, 5.944, -12.748], [5.151, 3.394, -12.798], [1.94, 1.307, -12.249], [2.681, 3.9, -11.682], [-1.441, 5.41, -11.596], [6.012, 1.124, -11.602], [3.824, 0.409, -10.708], [-1.36, 3.307, -10.505], [0.296, 0.398, -10.498], [1.028, 2.762, -10.412], [3.885, 0.06, -8.336], [1.809, 3.298, -8.236], [-1.884, 3.328, -8.217], [-3.789, 6.628, -8.22], [3.814, 4.386, -7.534], [5.812, 1.102, -7.465], [-0.02, 4.518, -7.44], [1.956, 1.092, -7.428], [1.923, 1.11, -5.104], [0.0, 4.442, -5.104], [5.77, 1.11, -5.104], [3.846, 4.442, -5.104], [3.846, 2.221, -4.318], [1.923, 5.552, -4.318], [0.0, 2.221, -4.318], [-1.923, 5.552, -4.318], [3.846, 2.221, -1.963], [1.923, 5.552, -1.963], [0.0, 2.221, -1.963], [-1.923, 5.552, -1.963], [-1.923, 3.331, -1.178], [-3.846, 6.662, -1.178], [1.923, 3.331, -1.178], [0.0, 6.662, -1.178], [-1.923, 3.331, 1.178], [-3.846, 6.662, 1.178], [1.923, 3.331, 1.178], [0.0, 6.662, 1.178], [0.0, 4.442, 1.963], [1.923, 1.11, 1.963], [3.846, 4.442, 1.963], [5.77, 1.11, 1.963], [0.0, 4.442, 4.318], [1.923, 1.11, 4.318], [3.846, 4.442, 4.318], [5.77, 1.11, 4.318], [1.923, 5.552, 5.104], [3.846, 2.221, 5.104], [-1.923, 5.552, 5.104], [0.0, 2.221, 5.104], [0.005, 2.251, 7.382], [3.827, 2.142, 7.464], [1.89, 5.621, 7.501], [-1.921, 5.544, 7.536], [1.923, 3.363, 8.165], [5.755, 3.259, 8.226], [-0.007, 0.077, 8.246], [-0.037, 6.642, 8.443], [1.424, 2.916, 10.392], [0.203, 0.886, 10.488], [5.918, 2.704, 10.533], [0.604, 6.601, 10.951], [3.753, 2.182, 11.432], [3.26, 5.614, 11.64], [-0.262, 4.338, 11.558], [-1.758, 6.276, 11.68], [5.115, 3.973, 12.662], [2.132, 3.604, 12.676], [6.299, 1.217, 12.688], [1.079, 1.353, 13.142], [1.044, 5.832, 13.265], [3.657, 1.323, 13.856], [-0.181, 3.548, 14.092], [3.718, 5.799, 14.117], [3.484, 3.517, 14.706], [-1.924, 4.897, 14.747], [1.922, 2.615, 14.816], [5.736, 0.417, 14.845], [-0.361, 5.801, 14.829], [-0.368, 1.325, 14.833], [5.49, 2.591, 15.346], [1.746, 4.797, 15.488], [1.717, 0.364, 15.509], [-0.858, 4.764, 16.876], [3.007, 2.563, 16.906], [6.834, 0.343, 16.903], [4.315, 4.735, 16.729], [0.445, 2.546, 16.713], [4.301, 0.329, 16.704], [1.729, 0.313, 18.172], [1.74, 4.74, 18.175], [5.589, 2.52, 18.146], [1.582, 2.502, 18.842], [5.431, 0.282, 18.83], [-2.261, 4.729, 18.835], [3.746, 3.74, 18.825], [-0.107, 1.525, 18.829], [-0.106, 5.962, 18.797], [3.617, 1.486, 19.498], [3.608, 5.925, 19.515], [-0.253, 3.71, 19.509], [4.897, 3.681, 20.835], [1.046, 1.468, 20.862], [1.045, 5.895, 20.826], [2.348, 3.678, 20.917], [6.196, 1.424, 20.946], [-1.501, 5.885, 20.907]]}}], "notes_on_the_results": {"notes": ["in its cell the two crystals have mixed, so the interface isn't abrupt: the barrier there is that of the mixed layer found, and not of the contact's own crystal and face, and the interface energy includes the heat of that reaction, as far as this thin cell and short search let it go", "the search could add or remove atoms at the chemical potentials given, as if from a reservoir, and the interface energy includes what that gained; had the two crystals been their only source, with pure elements left over, the same cells would give 1.21 J/m², or less if those elements reacted in turn"]}, "run_times": ["structure search with the learned potential PET-MAD (122 atoms): 832 s on 16 vCPUs (AMD EPYC).", "r²SCAN relaxation in our DFT code (122 atoms): 144 s on 16 vCPUs (AMD EPYC).", "r²SCAN single point in our DFT code (122 atoms): 436 s on 16 vCPUs (Intel Xeon)."]}